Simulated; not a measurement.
{"formula": "Cs6CdCl8", "space_group": "Fm-3m", "property": "effective masses", "method": {"name": "r²SCAN+rVV10 without spin–orbit coupling or phonons, as the bare bands' conductivity masses, averaged over each edge's carriers at 300 K", "program": "The DFT code and BoltzTraP2 26.3.1", "known_error": "We have no test on bands as narrow as its holes', whose masses depend strongly on the functional, and whose real carriers often hop as small polarons, while in our tests the electrons' masses of 12 semiconductors were 8% off HSE06's."}, "notes": ["The distance to the next band is the least at one k-point, among the states within 0.1 eV of the edge.", "A density-of-states mass gives the effective density of states at 300 K, and can lie under the conductivity mass where a band isn't parabolic.", "Spin–orbit coupling splits a degenerate valence top, and in our tests on nine cubic crystals made the holes' density-of-states mass 1.8 times lighter.", "The remaining notes are on the crystal's structure and ground state.", "The gap of a halide in r²SCAN+rVV10 is typically 25 to 35% too narrow, by our tests."], "structure": {"cell": {"a": 13.566}, "sites": [["Cs", "24d", 0, 0.25, 0.25], ["Cd", "4a", 0, 0, 0], ["Cl", "8c", 0.25, 0.25, 0.25], ["Cl", "24e", 0.1978, 0, 0]], "relaxed_in": "r²SCAN+rVV10", "starting_structure": "a calculated one, made by putting other elements into a structure from the Materials Project or the Crystallography Open Database and relaxing it with the learned potential PET-OMat"}, "values": {"electron_mass_mₑ": 0.56, "electron_density_of_states_mass_mₑ": 0.55, "effective_density_of_conduction_states_at_300_K_per_cm3": 1e+19, "conduction_bottom_at": "Γ", "distance_to_the_next_conduction_band_eV": 1.53, "hole_mass_mₑ": 38, "hole_density_of_states_mass_mₑ": 29, "effective_density_of_valence_states_at_300_K_per_cm3": 3.8e+21, "valence_top_at": "L", "distance_to_the_next_valence_band_eV": 0.0}, "ground_state": {"method": "r²SCAN+rVV10", "program": "dft", "energy_above_hull_meV_per_atom": 64, "magnetic_order": "none"}, "notes_on_the_results": {"notes": ["Two bands meet at the valence top, to within 5 meV."]}, "run_times": {"this_property": ["r²SCAN+rVV10 single point with band energies (15 atoms, 16 k-points, bands at 10 k-points): 22 s on 4 vCPUs (Intel Xeon).", "r²SCAN+rVV10 single point with band energies, 4 runs (15 atoms, 16 k-points): from 13 s (bands at 46 k-points) to 46 s (bands at 320 k-points) on 16 vCPUs (Intel Xeon), summing to 1.9 min.", "BoltzTraP2, band interpolation and Boltzmann transport (15 atoms, 15 bands, 92 irreducible k-points): 6 s on 4 vCPUs (Intel Xeon).", "Together these used 32 vCPU-minutes."]}}